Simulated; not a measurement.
{"formula": "TlBiS2", "space_group": "R-3m", "property": "relaxed structure and ground state", "method": {"name": "r²SCAN-L", "program": "VASP 6.6.1", "in_general": "The crystal is relaxed with density functional theory in VASP, a plane-wave PAW code, using r²SCAN-L, a meta-GGA functional that takes the density's Laplacian in place of the orbitals' kinetic energy, with spin. DFT starts from a learned potential's guess (PET-MAD or PET-OMat) where that lies near the starting structure, and from the starting structure too where the guess goes far. A few collinear magnetic orders are tried wherever a moment survives, and the relaxation keeps the starting symmetry unless such an order lowers it. All this is at 0 K, for perfectly ordered crystals, without zero-point energy, spin–orbit coupling, a Hubbard U or long-range dispersion forces. VASP gives the energies, forces and stresses, and our own optimiser moves the atoms and the cell, with the stress corrected for the finite cutoff. With moments it converges badly in VASP at these settings. In our tests on 16 small magnets a tenth of its runs failed, and only four crystals had a result after four or more hours on 16 CPUs. Four elements that it doesn't take here converged in it to energies that seem too low by over 0.1 eV per atom, and a compound could do the same.", "caveats": ["Spin–orbit coupling, which is left out, may narrow or close this gap. In our tests on 266 insulators with bismuth, pooled over methods from PBE and r²SCAN to hybrids and G₀W₀, it took 0.45 eV off the gap in the median, and up to 1.7.", "In our tests this functional took one or more elements, which it isn't run on, to energies that seem too low by over 0.1 eV per atom. A compound could do the same."]}, "values": {"volume_Å3_per_atom": 27.52, "density_g_per_cm3": 7.2, "formation_energy_eV_per_atom": -0.522, "band_gap_eV": 0.75, "least_direct_gap_eV": 0.75, "magnetic_order": "none"}, "structure": {"cell": {"a": 4.128, "c": 22.38}, "sites": [["Tl", "3a", 0, 0, 0], ["Bi", "3b", 0, 0, 0.5], ["S", "6c", 0, 0, 0.2365]], "relaxed_in": "r²SCAN-L", "starting_structure": "a measured one from the Crystallography Open Database", "before_relaxation": {"space_group": "R-3m", "cell": {"a": 4.104, "c": 21.872}, "sites": [["Tl", "3a", 0, 0, 0], ["Bi", "3b", 0, 0, 0.5], ["S", "6c", 0, 0, 0.2376]]}}, "measured": ["Measured at 295 K: a = 4.104 Å and c = 21.872 Å (Teske and Bensch, Acta Crystallographica E, 2006; COD 2209681). The relaxed volume is 3.5% larger. In the measured cell, the relaxed fractional coordinates put every atom within 0.03 Å of its measured place."], "notes_on_the_results": {"notes": ["Relaxed TlBiS₂: space group R-3m, 4 atoms in the primitive cell, 27.52 Å³ per atom, 7.20 g/cm³", "Neighbours: Tl has 6 S at 3.22 Å [TlS₆ octahedron, angles 80 to 100°]. Bi has 6 S at 2.85 Å [BiS₆ octahedron]. S has 3 Bi at 2.85 Å and 3 Tl at 3.22 Å.", "Formation energy: −0.522 eV per atom, from hcp Tl (space group P6_3/mmc), rhombohedral Bi (space group R-3m) and orthorhombic S₈ (space group Fddd).", "Magnetism: no moments survive from a start with parallel spins.", "Band gap (r²SCAN-L): 0.75 eV, direct, at Γ. Spin–orbit coupling, which is left out, may narrow or close this gap. In our tests on 266 insulators with bismuth, pooled over methods from PBE and r²SCAN to hybrids and G₀W₀, it took 0.45 eV off the gap in the median, and up to 1.7."]}, "run_times": {"this_calculation": ["VASP, r²SCAN-L single point (4 atoms, 49 k-points, spin-polarised, light settings): 82 s on 4 vCPUs (AMD EPYC).", "The learned potential PET-OMat, finite-difference Hessian to precondition DFT's relaxation, 2 runs (4 atoms): 10 to 11 s each on 4 vCPUs (AMD EPYC).", "VASP, r²SCAN-L relaxation (4 atoms, 108 k-points, 3 steps): 4.7 min on 4 vCPUs (AMD EPYC).", "VASP, r²SCAN-L relaxation (4 atoms, 196 k-points, 3 steps): 2.4 min on 16 vCPUs (Intel Xeon).", "VASP, r²SCAN-L single point with band energies (4 atoms, 196 k-points, bands at 153 k-points): 3.9 min on 4 vCPUs (AMD EPYC).", "Together these used 80 vCPU-minutes."]}}